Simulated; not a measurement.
{"formula": "CaZnOS", "space_group": "P6_3mc", "property": "the gap and the moments in a hybrid functional", "method": {"name": "a hybrid functional, starting from the crystal as relaxed in r²SCAN", "program": "dft", "settings": {"hybrid": "r2SCAN0"}, "run_in": "r²SCAN0", "as_run": ["The DFT code calculated the crystal as relaxed in r²SCAN, with no atom moved, in r²SCAN0, which has 25% exact exchange at every range, with the rest of exchange and correlation from r²SCAN."], "in_general": "Bands and any moments are made self-consistent in the hybrid from the ground state's magnetic order, with atoms held and without spin–orbit coupling. The less a crystal screens, the more exact exchange it needs. In our tests against 125 nonmagnetic solids' measured gaps, HSE06 was mostly nearer where PBE0 gave under 5 eV, which averaged 0.5 too wide. PBE0 was nearer above. Beyond 6.5 eV both fell short. The DFT code gives the levels and the moments, and our own scripts find the band edges among them."}, "notes": ["The DFT code calculated the crystal as relaxed in r²SCAN, with no atom moved, in r²SCAN0, which has 25% exact exchange at every range, with the rest of exchange and correlation from r²SCAN."], "values": {"band_gap_by_r²SCAN0_in_eV": 5.09}, "structure": {"cell": {"a": 3.75, "c": 11.333}, "sites": [["Ca", "2b", "1/3", "2/3", 0], ["Zn", "2a", 0, 0, 0.229], ["O", "2a", 0, 0, 0.0616], ["S", "2b", "1/3", "2/3", 0.3107]], "relaxed_in": "r²SCAN", "starting_structure": "a calculated one from the Materials Project"}, "notes_on_the_results": {"notes": ["Band gap (r²SCAN0): 5.09 eV, direct, at Γ. r²SCAN's own gap is 3.39 eV, and direct."]}, "run_times": {"this_calculation": ["r²SCAN0 single point (8 atoms, 50 k-points): 7 s on 16 vCPUs (AMD EPYC)."]}}